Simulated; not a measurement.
{"formula": "SiC", "space_group": "P6_3mc", "property": "a dopant's or impurity's charge states, levels and formation energy", "of": {"defect": "Mg on Si's site", "site": ["Si", "2a", 0, 0, 0]}, "series": ["Guests on Si's site in SiC (P6_3mc)", "Mg on Si's site in different crystals"], "results": {"r²SCAN": {"method": {"name": "r²SCAN supercell at one k-point, searched from several starting structures in PBEsol, corrected for its size, and set against HSE06's band edges, with the energies of the states that are stable or nearly so from a larger supercell of 184 atoms", "program": "VASP 6.6.1 for the supercells and the alignment of the band edges, and our DFT code for the host's permittivities, gap in HSE06 and competing phases, with our own scripts for the search, the relaxations and the size correction", "known_error": "As it's run here, against 16 measured levels of s and p elements on a site (12 in Si or Ge), this method was 0.09 eV off on average, or 7% of the gap (34% at worst), where guessing mid-gap is 31% off. That passed our mark. It gave no value for 2 more. The tests of the method as it's run here weren't blind: the calculation, and our rules for which values count, were refined after results on those cases had been seen, though nothing was fitted to them. Localised holes have come out as much as 0.8 eV too deep, which for Zn in Ga₂O₃ was 108% of the measured depth. Formation energies were checked only for 8 interstitial 3d metals in Si, and were 0.43 eV (16%) from measured ones on average, and mostly too low.", "formation_energies": "They are VASP's, all raised by 0.02 eV, which is our DFT code's difference from it on single points at a charge of −2, each with its own elements. That is because VASP's PAW files here are lighter."}, "values": {"host_band_gap_in_HSE06_eV": 3.14, "stable_charges": [0, -1, -2], "further_charges_may_be_stable": true, "transition_levels": [{"charges": "0/-1", "above_valence_band_eV": null, "below_conduction_band_eV": null}, {"charges": "-1/-2", "rests_on": "the carrier's orbital in the distorted cell without it, which avoids self-interaction", "above_valence_band_eV": 1.28, "below_conduction_band_eV": 1.86, "kind": "hole localised at the defect"}], "formation_energy_with_fermi_level_at_valence_band_top_eV": {"0": null, "-1": 4.94, "-2": 6.22}, "formation_energy_with_fermi_level_in_mid_gap_eV": 3.08, "growth_for_these_energies": {"favours_the_defect": "most", "chemical_potentials_from_elements_at_0_K_eV": {"Mg": -0.01, "Si": -0.59}, "in_equilibrium_with": ["elemental C", "solid Mg₂Si from the Materials Project"]}, "unpaired_electrons": {"-1": 1, "-2": 0}}, "bader_charges": {"method": "Bader's partition of r²SCAN's density in our DFT code, on VASP's structures and spins, in units of e. They are usually much smaller than formal charges.", "by_the_cell's_charge": {"−2": {"guest": 1.65, "atom_that_it_replaces": 2.9, "nearest_neighbours": [{"element": "C", "count": 4, "mean_charge": -2.93, "in_the_perfect_crystal": -2.89}]}}}, "second_code": {"method": "Our DFT code repeated the stable states in r²SCAN as single points on VASP's structures and spins, with its own PAW files and its own energies of the elements. It then searched each for a lower electronic state, with the spin free and the atoms held. The structures, the band edges, any change in a larger supercell and any hydrogen-like estimate are taken from the first calculation, so those aren't checked. For a localised carrier only the closed shell at its structure was repeated, since its energy is taken from that.", "levels_above_valence_band": {"(−1/−2)": {"VASP_eV": 1.28, "dft_eV": 1.27, "difference_as_percent_of_the_gap": -0.4}}, "formation_energy_from_the_elements_in_mid_gap": {"VASP_eV": 3.64, "dft_eV": 3.66, "difference_as_percent": 0.5}, "search_by_charge": {"−2": "It found no state more than 0.05 eV lower."}}}, "HSE06": {"method": {"name": "HSE06 supercell at one k-point, with the atoms relaxed from where r²SCAN left them after a search in PBEsol, and corrected for its size, with r²SCAN's changes of energy in a larger supercell of 184 atoms", "program": "Our DFT code, after the semilocal runs in VASP 6.6.1, with our own scripts for the search, the relaxations and the size correction", "known_error": "As it's run here, against 18 measured levels of s and p elements on a site (13 in Si or Ge), this method was 0.08 eV off on average, or 9% of the gap (36% at worst), and mostly too high, where guessing mid-gap is 32% off. That passed our mark. The tests of the method as it's run here weren't blind: the calculation, and our rules for which values count, were refined after results on those cases had been seen, though nothing was fitted to them. It usually binds a localised hole less deeply than the study in r²SCAN does."}, "values": {"host_band_gap_eV": 3.14, "stable_charges": [1, 0, -1, -2], "transition_levels": [{"charges": "+1/0", "above_valence_band_eV": 0.29, "below_conduction_band_eV": 2.85}, {"charges": "0/-1", "above_valence_band_eV": 0.7, "below_conduction_band_eV": 2.44}, {"charges": "-1/-2", "above_valence_band_eV": 1.2, "below_conduction_band_eV": 1.94}], "capture_of_a_carrier": {"charge_before": -1, "captures": "electron", "zero_phonon_line_eV": 1.94, "relaxation_energy_eV": 0.4, "mean_phonon_energy_meV": 82, "huang_rhys_factor": 4.8, "classical_barrier_to_nonradiative_capture_eV": 1.51, "emission_peak_if_radiative_eV": 1.54, "emission_width_at_300_K_eV": 0.44}}}, "DD-RSH-CAM": {"method": {"name": "DD-RSH-CAM supercell at one k-point, with the atoms relaxed from where r²SCAN left them after a search in PBEsol, and corrected for its size, with r²SCAN's changes of energy in a larger supercell of 184 atoms", "program": "Our DFT code, after the semilocal runs in VASP 6.6.1, with our own scripts for the search, the relaxations and the size correction", "known_error": "As it's run here, against 16 measured levels of s and p elements on a site (13 in Si or Ge), this method was 0.10 eV off on average, or 10% of the gap (42% at worst), and mostly too high, where guessing mid-gap is 31% off. That passed our mark. It gave no value for 2 more. The tests of the method as it's run here weren't blind: the calculation, and our rules for which values count, were refined after results on those cases had been seen, though nothing was fitted to them. Localised holes have come out over 1 eV too deep, which for Li in MgO is over 150% of the measured depth."}, "values": {"host_band_gap_eV": 3.34, "stable_charges": [1, 0, -1, -2], "transition_levels": [{"charges": "+1/0", "above_valence_band_eV": 0.46, "below_conduction_band_eV": 2.88}, {"charges": "0/-1", "above_valence_band_eV": 0.88, "below_conduction_band_eV": 2.46}, {"charges": "-1/-2", "above_valence_band_eV": 1.38, "below_conduction_band_eV": 1.96}], "capture_of_a_carrier": {"charge_before": -1, "captures": "electron", "zero_phonon_line_eV": 1.96, "relaxation_energy_eV": 0.34, "mean_phonon_energy_meV": 81, "huang_rhys_factor": 4.2, "classical_barrier_to_nonradiative_capture_eV": 1.94, "emission_peak_if_radiative_eV": 1.62, "emission_width_at_300_K_eV": 0.41}}}}, "agreement": "The functionals r²SCAN, HSE06 and DD-RSH-CAM agree that this defect can turn negative (an acceptor level), but not on whether it can also turn positive (a donor level): in r²SCAN it is stable at a charge of 0, −1 and −2; in HSE06 and DD-RSH-CAM at +1, 0, −1 and −2. A level counts here however deep it is, and needn't dope the crystal. Further charges may be stable in r²SCAN. Of the levels that can be compared, (+1/0) differs most: HSE06 and DD-RSH-CAM put it 9% and 14% of the way up their gaps, and differ by 5% of the gap. Levels that aren't settled in r²SCAN are left out of this comparison, and may differ more. These results aren't independent: the hybrids start from r²SCAN's structures and spins, or from each other's, and try no other charge, and r²SCAN takes HSE06's band edges.", "formation_energy_from_the_elements_in_mid_gap": {"about": "The guest comes from its element at 0 K, and any atom that it replaces returns to its own, so no compound limits their chemical potentials. The Fermi level is in the middle of HSE06's gap, and each method has its own lowest charge there. The elements have r²SCAN's structures and magnetic orders in each method, but for weak moments and moves worth under 0.05 eV, and any change that r²SCAN found in a larger supercell is added in each. Unless it's noted otherwise, the r²SCAN and rev-vdW-DF2 values are VASP's, shifted by our DFT code's difference from it on single points in r²SCAN. The HSE06 value comes from the same code and supercells as its levels, with no dispersion forces. The rev-vdW-DF2 value comes from single points in VASP on r²SCAN's structures and spins, at each charge within 0.5 eV of the lowest in r²SCAN. HSE06's and rev-vdW-DF2's formation energies haven't been checked against measurements.", "r²SCAN": {"program": "VASP, shifted towards our DFT code", "charge": -2, "energy_eV": 3.66}, "HSE06": {"program": "our DFT code", "charge": -2, "energy_eV": 3.74, "by_charge_with_fermi_level_at_valence_band_top_eV": {"+1": 4.7, "0": 4.98, "−1": 5.68, "−2": 6.88}}, "rev-vdW-DF2": {"program": "VASP, shifted towards our DFT code", "charge": -2, "energy_eV": 3.58}, "agreement": {"on_the_sign": "they agree", "spread_eV": 0.16, "spread_as_percent_of_the_mean_size": 4}}, "explaining_quantities": {"about": "These are for the first supercell, and the charges that came out stable, except those whose energy is only an estimate. Each functional relaxes from the last one's structure, and stops once it's predicted to gain under 8 meV more (16 in r²SCAN, after its first step), so distances may be a few hundredths of an Å off its own minimum, or still the last one's. One k-point can split bonds that should be equal, by as much as 6% for a soft centre in a narrow gap, and so a splitting of that size doesn't show a real distortion. A guest's move off its site may be false too. Orbitals are Kohn–Sham ones at the supercell's one k-point, which misses the band edges, and count from that functional's own valence-band top with no correction for the cell's charge, so they aren't transition levels. The nearest atoms needn't all be bonded.", "host_band_edges_on_r²SCAN's_structure_with_the_mean_potentials_aligned": {"r²SCAN": {"valence_band_top_eV": 0.0, "conduction_band_bottom_eV": 2.61}, "HSE06": {"valence_band_top_eV": -0.48, "conduction_band_bottom_eV": 2.66}}, "host_static_permittivity_in_r²SCAN_principal_values": [9.8, 9.8, 10.4], "r²SCAN": {"moments_and_shares": "within VASP's atomic spheres", "nearest_atoms_of_the_replaced_atom_Å": {"C": [1.88, 1.88, 1.88, 1.89]}, "by_charge": {"-1": {"nearest_atoms_Å": {"C": [2.06, 2.07, 2.08, 2.16]}, "guest_off_its_site_Å": 0.04, "largest_move_of_a_host_atom_Å": 0.25, "percent_of_the_trapped_carrier_on_the_guest": 6}, "-2": {"no_atom_moved_in_this_functional": true, "nearest_atoms_Å": {"C": [2.08, 2.08, 2.08, 2.09]}, "guest_off_its_site_Å": 0.02, "largest_move_of_a_host_atom_Å": 0.21, "the_cell's_moment_μB": 0, "highest_filled_orbital": {"eV": 0.46, "percent_on_the_guest": 5}, "lowest_empty_orbital": {"eV": 3.08, "percent_on_the_guest": 0}}}}, "HSE06": {"moments_and_shares": "Hirshfeld's and Voronoi's, in our DFT code", "nearest_atoms_of_the_replaced_atom_Å": {"C": [1.88, 1.88, 1.88, 1.89]}, "by_charge": {"+1": {"nearest_atoms_Å": {"C": [2.11, 2.11, 2.12, 2.15]}, "guest_off_its_site_Å": 0.05, "largest_move_of_a_host_atom_Å": 0.26, "the_cell's_moment_μB": 3, "moment_on_the_guest_μB": 0.18, "highest_filled_orbital": {"eV": -0.22, "percent_on_the_guest": 0}, "lowest_empty_orbital": {"eV": 0.83, "percent_on_the_guest": 7}}, "0": {"nearest_atoms_Å": {"C": [2.04, 2.11, 2.12, 2.17]}, "guest_off_its_site_Å": 0.07, "largest_move_of_a_host_atom_Å": 0.24, "the_cell's_moment_μB": 2, "moment_on_the_guest_μB": 0.11, "highest_filled_orbital": {"eV": 0.14, "percent_on_the_guest": 7}, "lowest_empty_orbital": {"eV": 0.95, "percent_on_the_guest": 7}}, "-1": {"nearest_atoms_Å": {"C": [2.06, 2.06, 2.07, 2.19]}, "guest_off_its_site_Å": 0.05, "largest_move_of_a_host_atom_Å": 0.26, "the_cell's_moment_μB": 1, "moment_on_the_guest_μB": 0.06, "highest_filled_orbital": {"eV": 0.2, "percent_on_the_guest": 5}, "lowest_empty_orbital": {"eV": 1.19, "percent_on_the_guest": 7}}, "-2": {"no_atom_moved_in_this_functional": true, "nearest_atoms_Å": {"C": [2.08, 2.08, 2.08, 2.09]}, "guest_off_its_site_Å": 0.02, "largest_move_of_a_host_atom_Å": 0.21, "the_cell's_moment_μB": 0, "highest_filled_orbital": {"eV": 0.42, "percent_on_the_guest": 5}, "lowest_empty_orbital": {"eV": 3.61, "percent_on_the_guest": 0}}}}, "DD-RSH-CAM": {"moments_and_shares": "Hirshfeld's and Voronoi's, in our DFT code", "nearest_atoms_of_the_replaced_atom_Å": {"C": [1.88, 1.88, 1.88, 1.89]}, "by_charge": {"+1": {"nearest_atoms_Å": {"C": [2.11, 2.11, 2.12, 2.15]}, "guest_off_its_site_Å": 0.05, "largest_move_of_a_host_atom_Å": 0.26, "the_cell's_moment_μB": 3, "moment_on_the_guest_μB": 0.18, "highest_filled_orbital": {"eV": -0.23, "percent_on_the_guest": 0}, "lowest_empty_orbital": {"eV": 1.16, "percent_on_the_guest": 8}}, "0": {"nearest_atoms_Å": {"C": [2.04, 2.11, 2.12, 2.17]}, "guest_off_its_site_Å": 0.07, "largest_move_of_a_host_atom_Å": 0.24, "the_cell's_moment_μB": 2, "moment_on_the_guest_μB": 0.11, "highest_filled_orbital": {"eV": 0.16, "percent_on_the_guest": 7}, "lowest_empty_orbital": {"eV": 1.29, "percent_on_the_guest": 7}}, "-1": {"nearest_atoms_Å": {"C": [2.06, 2.07, 2.08, 2.17]}, "guest_off_its_site_Å": 0.05, "largest_move_of_a_host_atom_Å": 0.25, "the_cell's_moment_μB": 1, "moment_on_the_guest_μB": 0.06, "highest_filled_orbital": {"eV": 0.26, "percent_on_the_guest": 6}, "lowest_empty_orbital": {"eV": 1.45, "percent_on_the_guest": 6}}, "-2": {"no_atom_moved_in_this_functional": true, "nearest_atoms_Å": {"C": [2.08, 2.08, 2.08, 2.09]}, "guest_off_its_site_Å": 0.02, "largest_move_of_a_host_atom_Å": 0.21, "the_cell's_moment_μB": 0, "highest_filled_orbital": {"eV": 0.43, "percent_on_the_guest": 5}, "lowest_empty_orbital": {"eV": 3.83, "percent_on_the_guest": 0}}}}}, "structure": {"host": {"relaxed_in": "r²SCAN", "relaxed_by": "our DFT code", "cell": {"a": 3.078, "c": 10.077}, "sites": [["Si", "2a", 0, 0, 0], ["Si", "2b", "1/3", "2/3", 0.2501], ["C", "2a", 0, 0, 0.1874], ["C", "2b", "1/3", "2/3", 0.4381]], "starting_structure": "a calculated one from the Alexandria database"}, "defect_in_r²SCAN": {"supercell_vectors_Å": [[0.0, 0.0, 10.077], [9.233, 5.331, 0.0], [0.0, 10.662, 0.0]], "the_16_nearest_atoms_from_the_guest_by_charge_Å": {"-1": [["C", 0.04, -1.95, -0.68], ["C", -1.67, 1.01, -0.68], ["C", 0.04, 0.03, 2.08], ["C", 1.77, 1.03, -0.69], ["Si", -1.49, -2.66, 0.0], ["Si", -3.05, 0.04, 0.0], ["Si", 0.03, -1.79, -2.49], ["Si", -1.54, 0.93, -2.5], ["Si", -1.49, -0.86, 2.55], ["Si", 1.55, -2.67, 0.01], ["Si", -1.54, 2.69, 0.01], ["Si", 1.55, -0.87, 2.56], ["Si", 0.02, 1.78, 2.56], ["Si", 1.57, 0.91, -2.53], ["C", 0.02, 0.01, -3.12], ["Si", 3.13, 0.0, 0.03]], "-2": [["C", 1.71, 0.98, -0.67], ["C", -1.71, 0.98, -0.67], ["C", 0.0, -1.97, -0.67], ["C", 0.0, 0.0, 2.09], ["Si", 1.56, 0.9, -2.48], ["Si", -1.56, 0.9, -2.48], ["Si", 0.0, -1.8, -2.48], ["Si", 1.56, 2.66, 0.01], ["Si", 3.08, 0.02, 0.01], ["Si", -3.08, 0.02, 0.01], ["Si", -1.56, 2.66, 0.01], ["Si", -1.52, -2.68, 0.01], ["Si", 1.52, -2.68, 0.01], ["Si", 0.0, 1.76, 2.56], ["Si", 1.52, -0.88, 2.56], ["Si", -1.53, -0.88, 2.56]]}}}, "notes": {"on all the methods": ["Charges from +2 to −2 were calculated, in a supercell of 96 atoms whose images lie 10.1 Å apart. There, at one mean-value k-point, away from Γ, VASP relaxed 56 defect structures with PBEsol, and then, with r²SCAN, the best at each charge that the defect held. A relaxation stops, often at its first step in the second functional, once it is predicted to gain under 4 meV more in the first or 8 meV in the second (16 after its first step), and that gain is counted. One that runs out of steps may have up to 50 meV left. The size correction (after Kumagai and Oba) uses a static permittivity of 9.8 to 10.4 by axis. Of the structures in PBEsol, 16 began from random distortions on the reported site, at charges of +1, 0, −1 and −2. Where PBEsol left other forms near the best there, the lowest few were relaxed in r²SCAN too. That stage found no clearly lower state that is counted. Each of two sites of Si had its own search through the charges. The numbers here are for the site Si1, on which the defect costs least in PBEsol at a charge of −2.", "The levels on the other site are only for information, and are from r²SCAN's energies in the first supercell, counted from HSE06's valence-band top. On Si2 it costs 0.09 eV more in mid-gap, and has (0/−1) not settled; (−1/−2) at 1.38 eV. So a lower state on another site may have been missed.", "Only the nearest neighbours are listed, so longer bonds may be left out.", "An element's sites are numbered in the order in which the structure lists them.", "Every value leaves out spin–orbit coupling, which in r²SCAN hardly changes the host's gap.", "The host was relaxed with its symmetry kept. On a coarser k-mesh that both codes took, VASP's gap with the supercell's PAW files differs from our DFT code's in HSE06 by +0.004 eV (+0.1%), and in DD-RSH-CAM by +0.027 eV (+0.8%).", "DD-RSH-CAM's share of exact exchange comes from the electronic permittivity in r²SCAN, and wasn't made self-consistent. Fitted to the screening in the random-phase approximation on r²SCAN's bands, its inverse range is 1.45 Å⁻¹.", "The search can still miss a lower structure. In 91 settled defects of a random sample, twelve further random starting structures at each charge that they held lowered the least energy at some Fermi level by over 0.1 eV in 11, in r²SCAN's first supercell. The median of those falls was 0.4 eV (17% of the gap), and the largest 1.9 eV. Counting unstable charges too, 27 of 424 states fell by over 0.1 eV. This record's values include no such further random structures.", "To scale any error here, 0.1 eV is 3.2% of this crystal's gap in HSE06. The tests and other runs of ours that the methods' notes cite mostly used earlier builds of the programs."], "on r²SCAN": ["Aligned by the mean electrostatic potential, HSE06's valence-band top lies 0.48 eV below r²SCAN's, and its conduction-band bottom 0.05 eV above r²SCAN's, whose gap is 2.61 eV with the supercell's settings. Unless it is said below, a deep level stays put while those edges move, so its depth changes by that edge's shift.", "With r²SCAN, VASP also relaxed the states that are stable or nearly so in a larger supercell, of 184 atoms whose images lie 13.0 Å apart, and corrected them likewise. That changed their energies by +0.04 eV at −1 with the hole trapped, −0.06 eV at −1 with the hole trapped in another way and −0.07 eV at −2. The results include those changes, while the structures and the relaxation that follows a capture are the first cell's. Any other charge takes the change of the nearest one that was repeated without a trapped carrier. Counting from the valence-band top, the first cell alone gave (0/−1) not settled; (−1/−2) at 1.33 eV.", "The level (0/−1) isn't given: a further hole may well be held like the one before it, but this method can't show how deeply. At the level (−1/−2) the hole is localised on a single C (one with 1 Mg and 3 Si neighbours). Its energy is taken from the orbital that it empties, in the distorted cell with that orbital filled, since r²SCAN would spread it out, and moves with the valence-band top from r²SCAN to HSE06. It isn't known whether the defect can turn positive.", "At a charge of −2, it has 4 C at 2.08 Å, where Si had 4 C at 1.88 Å. At a charge of −1 the defect has the localised hole. 48% of its orbital is on one C, with 6% on another C nearby. The first C's 3 bonds to Si, of 1.81 Å, lengthen by 0.04 Å, and its bond to Mg, of 2.08 Å, lengthens by 0.08 Å.", "The following capture's numbers are only for information, and aren't settled, since the carrier is loosely trapped, and in an earlier test in GaN such a one's emission came out 0.8 eV too low, or 23% of its gap. At a charge of −1 the defect can capture an electron from the conduction-band bottom, which frees 1.86 eV. The atoms then move, by 0.6 amu^½ Å in mass-weighted distance, and give 0.34 eV to phonons, so the emission peaks at 1.52 eV. Of that relaxation, 0.09 eV is the correction for the cell's size, mostly for the ions' polarisation beyond it. The motion and its forces are only those within the cell. By the forces that set off that motion, the phonons' mean energy is 84 meV, and so the Huang–Rhys factor is 4.0. That makes the band 0.40 eV wide at half its height in the cold, and 0.41 eV at 300 K. The two states' parabolas cross 1.7 eV up, which is the classical barrier to capture without light. Any error in HSE06's gap passes into these energies.", "These further numbers aren't settled. A state at a charge of 0 isn't counted, since this method can't put a further, loosely held hole on the same footing as the trapped first one. If it is counted, then by r²SCAN's own states, at +2, +1, 0, −1 and −2, without the trapped one, (0/−1) lies 0.44 eV above the valence-band top. A carrier in a wide orbital is counted from its band edge there, and moves with it from r²SCAN to HSE06. The energy of so spread a hole depends on the cell. At its one k-point, the perfect crystal's highest filled level lies 0.13 eV below the valence-band top.", "These numbers aren't settled, and are only for information. With the Fermi level at the valence-band top, the formation energy came out at 4.79 eV or less at a charge of 0. A bound isn't a run's energy, but that of the next charge with a weakly bound carrier added.", "With the Fermi level less than 0.03 eV below the conduction-band bottom its energy is below zero, so it would form until it had pushed the Fermi level back.", "In GaN, two holes that spread as far over their neighbours as this one still came out about 0.2 eV too deep, or 6% of its gap, in the larger supercell. HSE06 often makes so wide a gap too narrow, by a few tenths of an eV or, in the widest, by over 2 eV, so levels may lie further from one edge or both than is given, and one just inside the true gap may be missed. The edges' error also passes into the formation energies of charged states, and of those with a shallow or localised carrier.", "The chemical potentials rest on energies at 0 K in r²SCAN, by our DFT code, of the elements, the host and any competing phases, each relaxed within its symmetry and searched for lower magnetic states in small cells. Those phases were picked from lists of known and predicted crystals by earlier calculations and learned potentials' estimates, so one may have been missed. Unmeasured cells that seem to be only the host with a little of the guest weren't counted."], "on HSE06": ["Our DFT code then relaxed the perfect cell and seven of the defect's structures in HSE06, on the same lattice. The perfect cell's atoms hardly moved. The valence-band top and the gap of 3.14 eV are HSE06's by our DFT code for the crystal's own cell, whose atoms were relaxed likewise, but on a k-mesh and with its symmetry kept. That hardly changed the gap.", "At each structure's end our DFT code searched for a lower electronic state, with the net spin free. The atoms were held in that search, so it can miss a state that is lower only once they have moved. For the states that count it found none more than 0.03 eV lower.", "With r²SCAN, VASP also relaxed the states that are stable or nearly so in a larger supercell, of 184 atoms whose images lie 13.0 Å apart, and corrected them likewise. That changed their energies by −0.06 eV at −1 and −0.07 eV at −2. HSE06 wasn't run in that cell, and its energies at those charges are given the same changes. Any other charge takes the change of the nearest one that was repeated without a trapped carrier. Where its own hole is spread and not trapped, that state takes the change of the one without it.", "As the Fermi level rises through the gap, the defect's charge goes from +1 to 0, then −1, then −2. (+1/0) lies 0.29 eV above the valence-band top and 2.85 eV below the conduction-band bottom. (0/−1) lies 0.70 eV above the valence-band top and 2.44 eV below the conduction-band bottom. (−1/−2) lies 1.20 eV above the valence-band top and 1.94 eV below the conduction-band bottom.", "Counting from the valence-band top, the study from r²SCAN's energies, in the same gap, has (0/−1) not settled; (−1/−2) at 1.28 eV. That study's energy at a charge of −1 isn't plain r²SCAN's, whose self-interaction tends to spread a carrier. The trapped hole's energy is taken from its orbital, as calculated in the same structure without that carrier.", "At a charge of −2, it has 4 C at 2.08 Å, where Si had 4 C at 1.88 Å. At a charge of −1, with one unpaired electron and 44% of the atoms' spin on one C, it has 4 C at 2.06 to 2.19 Å, where Si had 4 C at 1.88 Å. At a charge of 0, with two unpaired electrons and 51% of the atoms' spin on three C, it has 4 C at 2.04 to 2.17 Å, where Si had 4 C at 1.88 Å. At a charge of +1, with three unpaired electrons and 58% of the atoms' spin on four C and one Mg, it has 4 C at 2.11 to 2.15 Å, where Si had 4 C at 1.88 Å.", "The defect's own relaxation in HSE06 gained 0.01 eV at +1, 0.01 eV at 0, 0.05 eV at −1 and 0.00 eV at −2. With self-interaction taken out, the study in r²SCAN traps a hole 1.28 eV from the valence-band top, at a charge of −1. Methods can differ by half an eV or more on such a carrier, even on one structure.", "At a charge of −1 the defect can capture an electron from the conduction-band bottom, which frees 1.94 eV. The atoms then move, by 0.7 amu^½ Å in mass-weighted distance, and give 0.40 eV to phonons, so the emission peaks at 1.54 eV. Of that relaxation, 0.08 eV is the correction for the cell's size, mostly for the ions' polarisation beyond it. The motion and its forces are only those within the cell. By the forces that set off that motion, the phonons' mean energy is 82 meV, and so the Huang–Rhys factor is 4.8. That makes the band 0.42 eV wide at half its height in the cold, and 0.44 eV at 300 K. The two states' parabolas cross 1.5 eV up, which is the classical barrier to capture without light. Any error in HSE06's gap passes into these energies. Stiff modes rule the phonons' mean energy, so the Huang–Rhys factor is a lower bound. This hybrid's light, as it's calculated here, wasn't checked against measurement.", "These further numbers aren't settled. A state at a charge of +2 isn't counted, since a carrier is held only weakly or loosely, and a distortion that wasn't calculated might trap it. If it is counted, then by HSE06's own states, at +2, +1, 0, −1 and −2, the uncounted state at a charge of +2 misses being stable by 1.09 eV. The energy of so spread a hole depends on the cell. At its one k-point, the perfect crystal's highest filled level lies 0.14 eV below the valence-band top, and the hole gains up to 0.13 eV by exchange with itself.", "HSE06 often makes so wide a gap too narrow, by a few tenths of an eV or, in the widest, by over 2 eV, so levels may lie further from one edge or both than is given, and one just inside the true gap may be missed.", "The search can miss holes that are trapped on separate anions, and the hybrid was given a further start for them only where its notes say so, on one choice of atoms. So a state with several holes may lie lower than any here, by some tenths of an eV or more, which would move or add levels on the valence band's side."], "on DD-RSH-CAM": ["Our DFT code then relaxed the perfect cell and seven of the defect's structures in DD-RSH-CAM, on the same lattice. The perfect cell's atoms hardly moved. The valence-band top and the gap of 3.34 eV are DD-RSH-CAM's by our DFT code for the crystal's own cell, whose atoms were relaxed likewise, but on a k-mesh and with its symmetry kept. That hardly changed the gap. DD-RSH-CAM's share of exact exchange falls from 100% at short range to 15% at long range, which is the inverse of the crystal's electronic permittivity, and is half way between at 0.3 Å.", "At each structure's end our DFT code searched for a lower electronic state, with the net spin free. The atoms were held in that search, so it can miss a state that is lower only once they have moved. For the states that count it found none more than 0.03 eV lower.", "With r²SCAN, VASP also relaxed the states that are stable or nearly so in a larger supercell, of 184 atoms whose images lie 13.0 Å apart, and corrected them likewise. That changed their energies by −0.06 eV at −1 and −0.07 eV at −2. DD-RSH-CAM wasn't run in that cell, and its energies at those charges are given the same changes. Any other charge takes the change of the nearest one that was repeated without a trapped carrier. Where its own hole is spread and not trapped, that state takes the change of the one without it.", "As the Fermi level rises through the gap, the defect's charge goes from +1 to 0, then −1, then −2. (+1/0) lies 0.46 eV above the valence-band top and 2.88 eV below the conduction-band bottom. (0/−1) lies 0.88 eV above the valence-band top and 2.46 eV below the conduction-band bottom. (−1/−2) lies 1.38 eV above the valence-band top and 1.96 eV below the conduction-band bottom.", "Counting from the valence-band top, the study from r²SCAN's energies, in HSE06's gap of 3.1 eV, has (0/−1) not settled; (−1/−2) at 1.28 eV. That puts (−1/−2) 1.86 eV below HSE06's conduction-band bottom. That study's energy at a charge of −1 isn't plain r²SCAN's, whose self-interaction tends to spread a carrier. The trapped hole's energy is taken from its orbital, as calculated in the same structure without that carrier.", "At a charge of −2, it has 4 C at 2.08 Å, where Si had 4 C at 1.88 Å. At a charge of −1, with one unpaired electron and 42% of the atoms' spin on one C, it has 4 C at 2.06 to 2.17 Å, where Si had 4 C at 1.88 Å. At a charge of 0, with two unpaired electrons and 52% of the atoms' spin on three C, it has 4 C at 2.04 to 2.17 Å, where Si had 4 C at 1.88 Å. At a charge of +1, with three unpaired electrons and 59% of the atoms' spin on four C and one Mg, it has 4 C at 2.11 to 2.15 Å, where Si had 4 C at 1.88 Å.", "The defect's own relaxation in DD-RSH-CAM gained 0.01 eV at +1, 0.01 eV at 0, 0.05 eV at −1 and 0.00 eV at −2. With self-interaction taken out, the study in r²SCAN traps a hole 1.28 eV from the valence-band top, at a charge of −1. Methods can differ by half an eV or more on such a carrier, even on one structure.", "At a charge of −1 the defect can capture an electron from the conduction-band bottom, which frees 1.96 eV. The atoms then move, by 0.7 amu^½ Å in mass-weighted distance, and give 0.34 eV to phonons, so the emission peaks at 1.62 eV. Of that relaxation, 0.08 eV is the correction for the cell's size, mostly for the ions' polarisation beyond it. The motion and its forces are only those within the cell. By the forces that set off that motion, the phonons' mean energy is 81 meV, and so the Huang–Rhys factor is 4.2. That makes the band 0.39 eV wide at half its height in the cold, and 0.41 eV at 300 K. The two states' parabolas cross 1.9 eV up, which is the classical barrier to capture without light. Any error in DD-RSH-CAM's gap passes into these energies. Stiff modes rule the phonons' mean energy, so the Huang–Rhys factor is a lower bound. This hybrid's light, as it's calculated here, wasn't checked against measurement.", "These further numbers aren't settled. A state at a charge of +2 isn't counted, since a carrier is held only weakly or loosely, and a distortion that wasn't calculated might trap it. If it is counted, then by DD-RSH-CAM's own states, at +2, +1, 0, −1 and −2, the uncounted state at a charge of +2 misses being stable by 0.98 eV. The energy of so spread a hole depends on the cell. At its one k-point, the perfect crystal's highest filled level lies 0.14 eV below the valence-band top, and the hole gains up to 0.27 eV by exchange with itself.", "The search can miss holes that are trapped on separate anions, and the hybrid was given a further start for them only where its notes say so, on one choice of atoms. So a state with several holes may lie lower than any here, by some tenths of an eV or more, which would move or add levels on the valence band's side."]}, "run_times": ["HSE06 single point, with a search for lower states, in our DFT code (96 atoms): 147 s on 8 vCPUs (AMD EPYC).", "HSE06 relaxation, with a search for lower states, in our DFT code, 3 runs (96 atoms): 65 to 648 s each on 8 vCPUs (AMD EPYC).", "HSE06 band edges of the host in our DFT code, 2 runs (8 atoms): 6 to 9 s each on 16 vCPUs (AMD EPYC).", "HSE06 relaxation of the host's own cell in our DFT code (8 atoms): 11 s on 8 vCPUs (AMD EPYC).", "HSE06 relaxation, with a search for lower states, in our DFT code (96 atoms): 33 s on one H100.", "HSE06 relaxation, with a search for lower states, in our DFT code, 4 runs (96 atoms): 16 to 33 s each on one H200.", "DD-RSH-CAM single point, with a search for lower states, in our DFT code (96 atoms): 237 s on 8 vCPUs (AMD EPYC).", "DD-RSH-CAM relaxation, with a search for lower states, in our DFT code, 5 runs (96 atoms): 75 to 982 s each on 8 vCPUs (AMD EPYC).", "DD-RSH-CAM band edges of the host in our DFT code, 2 runs (8 atoms): 7 to 9 s each on 16 vCPUs (AMD EPYC).", "DD-RSH-CAM relaxation of the host's own cell in our DFT code (8 atoms): 19 s on 8 vCPUs (AMD EPYC).", "DD-RSH-CAM relaxation, with a search for lower states, in our DFT code, 2 runs (96 atoms): 51 to 55 s each on one H200.", "DD-RSH-CAM relaxation, with a search for lower states, in our DFT code (96 atoms): 24 s on one H100.", "HSE06 single point, with a search for lower states, in our DFT code (96 atoms): 14 s on one H200.", "DD-RSH-CAM single point, with a search for lower states, in our DFT code (96 atoms): 13 s on one H200.", "HSE06 single point of a reference in our DFT code, 2 runs (2 atoms): 7 to 15 s each on 8 vCPUs (AMD EPYC).", "r²SCAN single point, with a search for lower states, in our DFT code, 3 runs (96 atoms): 22 to 39 s each on 8 vCPUs (AMD EPYC).", "r²SCAN single point of a reference in our DFT code, 2 runs (2 atoms): 2 to 4 s each on 8 vCPUs (AMD EPYC)."]}